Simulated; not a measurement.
{"formula": "Ba2LaSbO6", "space_group": "Pn-3", "property": "effective masses", "method": {"name": "r²SCAN without spin–orbit coupling or phonons, as the bare bands' conductivity masses, averaged over each edge's carriers at 300 K", "program": "The DFT code and BoltzTraP2 26.3.1", "known_error": "In our tests against HSE06 with spin–orbit coupling, r²SCAN's mean masses were 8% off for the electrons of 12 semiconductors and 13% off for the holes of nine, which were mostly too light."}, "notes": ["The distance to the next band is the least at one k-point, among the states within 0.1 eV of the edge.", "The remaining notes are on the crystal's structure and ground state.", "The gap in r²SCAN is typically 20 to 30% too narrow, by our tests."], "caution": "The crystal's structure or ground state is in some doubt; see the notes after the results.", "values": {"electron_mass_mₑ": 0.58, "electron_density_of_states_mass_mₑ": 0.64, "effective_density_of_conduction_states_at_300_K_per_cm3": 1.3e+19, "conduction_bottom_at": "Γ", "distance_to_the_next_conduction_band_eV": 0.04, "hole_mass_mₑ": 2.8, "hole_density_of_states_mass_mₑ": 6.8, "effective_density_of_valence_states_at_300_K_per_cm3": 4.4e+20, "valence_top_at": "Γ", "distance_to_the_next_valence_band_eV": 0.0}, "structure": {"origin_choice": 2, "cell": {"a": 8.659}, "sites": [["Ba", "2a", 0.25, 0.25, 0.25], ["Ba", "6d", 0.25, 0.75, 0.75], ["La", "4b", 0, 0, 0], ["Sb", "4c", 0.5, 0.5, 0.5], ["O", "24h", 0.0165, 0.518, 0.7709]], "relaxed_in": "r²SCAN", "starting_structure": "a calculated one from the Materials Project"}, "ground_state": {"method": "r²SCAN", "program": "dft", "energy_above_hull_meV_per_atom": 7, "magnetic_order": "none"}, "notes_on_the_results": {"notes": ["Three bands meet at the valence top, to within 5 meV.", "The remaining notes are on the crystal's structure and ground state.", "The crystal lies 7 meV per atom above another structure of this formula, one from the Materials Project in space group R-3."]}, "run_times": {"this_property": ["r²SCAN single point with band energies, 5 runs (40 atoms, 3×3×3 k-mesh): from 14 s (bands at 11 k-points) to 4.4 min (bands at 320 k-points) on 16 vCPUs (Intel Xeon), summing to 9.7 min.", "BoltzTraP2, band interpolation and Boltzmann transport (40 atoms, 21 bands, 198 irreducible k-points): 4 s on 4 vCPUs (Intel Xeon).", "Together these used 2.6 vCPU-hours."]}}